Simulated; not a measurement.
{"formula": "V5Mn4Fe", "space_group": "P4/mmm", "property": "optical response and colour of a metal", "method": {"name": "r²SCAN", "program": "dft", "known_error": "In our tests on 21 metals, its reflectance near 633 nm missed the measured one by 4 percentage points in the median, but by 19 to 28 in copper, TiN and AuAl₂, and in an earlier test by 38 in VN."}, "notes": ["The spectrum is that of independent particles, without local fields or spin–orbit coupling. The free electrons' damping isn't calculated, but taken as 0.1 eV. The transitions between bands are smeared by 0.1 eV, and their lifetimes, which would smooth peaks and dips, are left out.", "A reflectance is a flat surface's at normal incidence, and the colour is that of its mirror reflection in daylight. They and ε are means over polarisations. The film is free-standing and has that mean ε, and the sunlight is AM1.5G. The sphere is far smaller than the wavelength, and a value for a range is a mean over photon energy. The dip is the lowest clear local minimum from 390 to 750 nm, and its place is only rough.", "These are the figures of the magnetic order that is given, and can change much with that order. The plasma energy and colour can be far off if the moments are false.", "The lowest plasmon is taken as the first energy at which ε₁ rises through zero with an ε₂ under 2, or under 5 if that zero is sharp. The strongest peak of energy loss can lie far higher. Over 8 eV ε₁ often grazes zero, so the plasmon can be many eV wide, and another zero could have counted. Its energy hasn't been tested against measurement.", "The remaining notes are on the crystal's structure and ground state.", "r²SCAN puts the magnetic metals Cr, Fe and Co too low in energy beside many of their compounds, so one that has been made can seem unstable, most of all where that element is among its competing phases.", "r²SCAN can give a metal moments that are too large, or that the real one lacks, and can choose the wrong order.", "r²SCAN's large moments on V made several metals' volumes over 5% too large in our tests."], "structure": {"cell": {"a": 2.973, "c": 14.997}, "sites": [["V", "1a", 0, 0, 0], ["V", "2g", 0, 0, 0.2003], ["V", "2g", 0, 0, 0.4017], ["Mn", "2h", 0.5, 0.5, 0.0998], ["Mn", "2h", 0.5, 0.5, 0.2993], ["Fe", "1d", 0.5, 0.5, 0.5]], "relaxed_in": "r²SCAN", "starting_structure": "a calculated one from the Open Quantum Materials Database"}, "values": {"unscreened_plasma_energy_of_free_electrons_eV": 4.32, "polarisation_of_plasmon_and_onset": "none, as they are those of the mean ε", "lowest_plasmon_eV": 16.03, "interband_onset_eV": null, "reflectance_percent": {"450 nm": 48, "550 nm": 47, "633 nm": 48, "650 nm": 48}, "permittivity_at_633_nm": {"ε1": 6.6, "ε2": 19}, "dip_in_reflectance": {"wavelength_nm": 500, "reflectance_percent": 47}, "interband_ε2": {"0.5 eV": 42, "0.75 eV": 33, "1 eV": 31, "1.25 eV": 21, "1.5 eV": 19, "2 eV": 19, "3 eV": 23, "5 eV": 9.4}, "colour_CIELAB": {"L*": 75, "a*": 2, "b*": -1, "C*": 2}, "sunlight_absorbed_by_an_opaque_piece_percent": 45, "daylight_through_a_10_nm_film_percent": 24, "width_of_hyperbolic_range_eV": 0.0, "absorption_of_a_small_sphere_in_water_um2_per_um3": {"400 to 700 nm": 10, "700 to 1350 nm": 6.0}, "mean_interband_ε2_from_800_to_2500_nm": 28}, "ground_state": {"method": "r²SCAN", "program": "dft", "energy_above_hull_meV_per_atom": 6, "magnetic_order": "ferrimagnetic"}, "notes_on_the_results": {"notes": ["The mean ε₁ first rises through zero at 1.36 eV, but with an ε₂ of 20 that is too damped to count as a plasmon. The lowest zero that is sharp, or has little loss, is the plasmon at 16.03 eV.", "Up to 8 eV, the mean ε₂ of the transitions between bands has local peaks of 25 at 3.2 eV and 5.2 at 7.4 eV. It is already over 1 at 0.3 eV, the lowest energy that is looked at, so no onset is given. A clear window, in which it stays under 1 just above the plasmon, is looked for only where the plasmon lies under 5 eV.", "The absorption of a small sphere of it in water has no strong, clear peak between 0.5 and 5 eV, but rises to 47 μm² per μm³ by 5 eV. The sphere's plasmon needs ε₁ near −3.5 and a small ε₂.", "From 3.31 eV to 3.48 eV, ε₁ is negative for one polarisation and positive for another, and that is the widest of several such stretches. But to count as hyperbolic it has to be larger in size than ε₂ in both, and no such range is 0.05 eV wide. Within that stretch it comes nearest at 3.42 eV, where ε is 0.77 + 23i across c and −0.75 + 23i along c."]}, "run_times": {"this_property": ["r²SCAN single point with independent-particle optics (10 atoms, 676 k-points, 92 empty bands, k·p interpolation between the k-points, spin-polarised): 67 min on 4 vCPUs (AMD EPYC)."]}}